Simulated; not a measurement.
{"series": "Ions by the loss of Cp from TiCp(OH)ₙ, in the gas", "what_changes": "the number of OH ligands, n", "about": "These values are gathered from the members' own records, and the series may have further members that aren't given here. A pair of members is compared in the methods that have both. The methods disagree on it if two put it in opposite orders, each by more than any stated margin, and it's otherwise too close to tell if one is within that margin. Signs are counted likewise. A percentage is null where the mean size is within the margin. Agreement between methods doesn't show that they're right.", "quantities": [{"quantity": "the threshold at 0 K of dissociative attachment, with the electron on what is lost, in eV", "methods_and_checks": ["A threshold is the least energy that an electron has to bring for the parts at rest, with no barrier or resonance calculated, and a negative one means that the step gives out energy. Single points in PySCF, in a triple-zeta basis with diffuse functions (quadruple zeta for CCSD(T)), on ωB97X-D3(BJ) structures, with a shared spin–orbit shift and, unless the value is vertical, zero-point energy. A member may never have been made. Each ion has the lowest form that any start reached. Other isomers weren't searched for, and may lie lower. Thresholds of attachment aren't checked against measurements."], "members": [{"member": "e⁻ + TiCp → Ti + Cp⁻", "note": "The methods disagree on the spin of Ti: the quintet is lower in r²SCAN-D4, by up to 0.37 eV. The relaxed Ti is taken as the triplet in every method. The doublet of TiCp lies too close to its quartet to be sure of its spin.", "ωB97M-V": 1.6, "PBE0-D3(BJ)": 2.06, "r²SCAN-D4": 2.38, "B2GP-PLYP-D3(BJ)": 1.66, "CCSD(T)": 1.79}, {"member": "e⁻ + TiCp(OH) → Ti(OH) + Cp⁻", "note": "The doublet of Ti(OH) lies too close to its quartet to be sure of its spin.", "ωB97M-V": 2.75, "PBE0-D3(BJ)": 2.71, "r²SCAN-D4": 2.7, "B2GP-PLYP-D3(BJ)": 2.83, "CCSD(T)": 3.04}, {"member": "e⁻ + TiCp(OH)2 → Ti(OH)2 + Cp⁻", "ωB97M-V": 2.22, "PBE0-D3(BJ)": 2.24, "r²SCAN-D4": 2.31, "B2GP-PLYP-D3(BJ)": 2.22, "CCSD(T)": 2.42}, {"member": "e⁻ + TiCp(OH)3 → Ti(OH)3 + Cp⁻", "ωB97M-V": 1.0, "PBE0-D3(BJ)": 1.14, "r²SCAN-D4": 1.37, "B2GP-PLYP-D3(BJ)": 1.27}], "agreement": {"margin": 0.05, "all methods": {"on_each_member's_sign": {"agree": 4, "disagree": 0}, "on_each_pair's_order": {"agree": 5, "disagree": 1}}, "PBE0-D3(BJ) against ωB97M-V": {"on_each_member's_sign": {"agree": 4, "disagree": 0}, "on_each_pair's_order": {"agree": 6, "disagree": 0}, "mean_difference": 0.145, "mean_absolute_difference_as_percent_of_the_mean_size": 8.7, "mean_absolute_difference_in_changes_between_members_as_percent_of_their_mean_size": 27.6}, "r²SCAN-D4 against ωB97M-V": {"on_each_member's_sign": {"agree": 4, "disagree": 0}, "on_each_pair's_order": {"agree": 5, "disagree": 1}, "mean_difference": 0.297, "mean_absolute_difference_as_percent_of_the_mean_size": 17.0, "mean_absolute_difference_in_changes_between_members_as_percent_of_their_mean_size": 47.2}, "B2GP-PLYP-D3(BJ) against ωB97M-V": {"on_each_member's_sign": {"agree": 4, "disagree": 0}, "on_each_pair's_order": {"agree": 6, "disagree": 0}, "mean_difference": 0.102, "mean_absolute_difference_as_percent_of_the_mean_size": 5.4, "mean_absolute_difference_in_changes_between_members_as_percent_of_their_mean_size": 14.1}, "CCSD(T) against ωB97M-V": {"on_each_member's_sign": {"agree": 3, "disagree": 0}, "on_each_pair's_order": {"agree": 3, "disagree": 0}, "mean_difference": 0.227, "mean_absolute_difference_as_percent_of_the_mean_size": 10.4, "mean_absolute_difference_in_changes_between_members_as_percent_of_their_mean_size": 8.7}}}, {"quantity": "the threshold at 0 K of dissociative ionisation, in eV", "methods_and_checks": ["A threshold is the least energy that an electron has to bring for the parts at rest, with no barrier or resonance calculated, and a negative one means that the step gives out energy. Single points in PySCF, in a triple-zeta basis with diffuse functions (quadruple zeta for CCSD(T)), on ωB97X-D3(BJ) structures, with a shared spin–orbit shift and, unless the value is vertical, zero-point energy. A member may never have been made. Each ion has the lowest form that any start reached. Other isomers weren't searched for, and may lie lower. The check that follows covers only the members that are marked as within it. On 16 measured thresholds of dissociative ionisation (of halomethanes, three hydrides and three carbonyls), ωB97M-V is off by a mean of 0.25 eV (2.1%), which passes the limit of 3% that was set beforehand, as do its trends."], "members": [{"member": "e⁻ + TiCp → Ti⁺ + Cp + 2 e⁻", "note": "ωB97M-V is 0.70 eV from CCSD(T) for this value, so the main value is unsure. The doublet of TiCp lies too close to its quartet to be sure of its spin.", "ωB97M-V": 9.98, "PBE0-D3(BJ)": 10.2, "r²SCAN-D4": 10.18, "B2GP-PLYP-D3(BJ)": 10.31, "CCSD(T)": 10.68}, {"member": "e⁻ + TiCp(OH) → Ti(OH)⁺ + Cp + 2 e⁻", "note": "ωB97M-V is 0.45 eV from CCSD(T) for this value, so the main value is unsure. In PBE0-D3(BJ) and r²SCAN-D4, Ti(OH)⁺ slid away from the electronic state that it started in.", "ωB97M-V": 10.87, "PBE0-D3(BJ)": 10.88, "r²SCAN-D4": 10.82, "B2GP-PLYP-D3(BJ)": 11.1, "CCSD(T)": 11.33}, {"member": "e⁻ + TiCp(OH)3 → Ti(OH)3⁺ + Cp + 2 e⁻", "ωB97M-V": 10.24, "PBE0-D3(BJ)": 10.21, "r²SCAN-D4": 10.19, "B2GP-PLYP-D3(BJ)": 10.39}], "agreement": {"margin": 0.05, "all methods": {"on_each_member's_sign": {"agree": 3, "disagree": 0}, "on_each_pair's_order": {"agree": 2, "disagree": 0, "too_close_to_tell": 1}}, "PBE0-D3(BJ) against ωB97M-V": {"on_each_member's_sign": {"agree": 3, "disagree": 0}, "on_each_pair's_order": {"agree": 2, "disagree": 0, "too_close_to_tell": 1}, "mean_difference": 0.0667, "mean_absolute_difference_as_percent_of_the_mean_size": 0.8, "mean_absolute_difference_in_changes_between_members_as_percent_of_their_mean_size": 28.1}, "r²SCAN-D4 against ωB97M-V": {"on_each_member's_sign": {"agree": 3, "disagree": 0}, "on_each_pair's_order": {"agree": 2, "disagree": 0, "too_close_to_tell": 1}, "mean_difference": 0.0333, "mean_absolute_difference_as_percent_of_the_mean_size": 1.0, "mean_absolute_difference_in_changes_between_members_as_percent_of_their_mean_size": 28.1}, "B2GP-PLYP-D3(BJ) against ωB97M-V": {"on_each_member's_sign": {"agree": 3, "disagree": 0}, "on_each_pair's_order": {"agree": 3, "disagree": 0}, "mean_difference": 0.237, "mean_absolute_difference_as_percent_of_the_mean_size": 2.3, "mean_absolute_difference_in_changes_between_members_as_percent_of_their_mean_size": 20.2}, "CCSD(T) against ωB97M-V": {"on_each_member's_sign": {"agree": 2, "disagree": 0}, "on_each_pair's_order": {"agree": 1, "disagree": 0}, "mean_difference": 0.58, "mean_absolute_difference_as_percent_of_the_mean_size": 5.6, "mean_absolute_difference_in_changes_between_members_as_percent_of_their_mean_size": 27.0}}}, {"quantity": "the threshold at 0 K of dissociative attachment, with the electron on what remains, in eV", "methods_and_checks": ["A threshold is the least energy that an electron has to bring for the parts at rest, with no barrier or resonance calculated, and a negative one means that the step gives out energy. Single points in PySCF, in a triple-zeta basis with diffuse functions (quadruple zeta for CCSD(T)), on ωB97X-D3(BJ) structures, with a shared spin–orbit shift and, unless the value is vertical, zero-point energy. A member may never have been made. Each ion has the lowest form that any start reached. Other isomers weren't searched for, and may lie lower. Thresholds of attachment aren't checked against measurements."], "members": [{"member": "e⁻ + TiCp → Ti⁻ + Cp", "note": "ωB97M-V is 0.37 eV from CCSD(T) for this value, so the main value is unsure. The doublet of TiCp lies too close to its quartet to be sure of its spin.", "ωB97M-V": 3.33, "PBE0-D3(BJ)": 3.4, "r²SCAN-D4": 3.24, "B2GP-PLYP-D3(BJ)": 3.61, "CCSD(T)": 3.7}, {"member": "e⁻ + TiCp(OH) → Ti(OH)⁻ + Cp", "ωB97M-V": 3.73, "PBE0-D3(BJ)": 3.8, "r²SCAN-D4": 3.81, "B2GP-PLYP-D3(BJ)": 3.93, "CCSD(T)": 3.94}, {"member": "e⁻ + TiCp(OH)3 → Ti(OH)3⁻ + Cp", "ωB97M-V": 2.6, "PBE0-D3(BJ)": 2.8, "r²SCAN-D4": 2.94, "B2GP-PLYP-D3(BJ)": 2.93}], "agreement": {"margin": 0.05, "all methods": {"on_each_member's_sign": {"agree": 3, "disagree": 0}, "on_each_pair's_order": {"agree": 3, "disagree": 0}}, "PBE0-D3(BJ) against ωB97M-V": {"on_each_member's_sign": {"agree": 3, "disagree": 0}, "on_each_pair's_order": {"agree": 3, "disagree": 0}, "mean_difference": 0.113, "mean_absolute_difference_as_percent_of_the_mean_size": 3.5, "mean_absolute_difference_in_changes_between_members_as_percent_of_their_mean_size": 11.5}, "r²SCAN-D4 against ωB97M-V": {"on_each_member's_sign": {"agree": 3, "disagree": 0}, "on_each_pair's_order": {"agree": 3, "disagree": 0}, "mean_difference": 0.11, "mean_absolute_difference_as_percent_of_the_mean_size": 5.3, "mean_absolute_difference_in_changes_between_members_as_percent_of_their_mean_size": 38.1}, "B2GP-PLYP-D3(BJ) against ωB97M-V": {"on_each_member's_sign": {"agree": 3, "disagree": 0}, "on_each_pair's_order": {"agree": 3, "disagree": 0}, "mean_difference": 0.27, "mean_absolute_difference_as_percent_of_the_mean_size": 8.4, "mean_absolute_difference_in_changes_between_members_as_percent_of_their_mean_size": 11.5}, "CCSD(T) against ωB97M-V": {"on_each_member's_sign": {"agree": 2, "disagree": 0}, "on_each_pair's_order": {"agree": 1, "disagree": 0}, "mean_difference": 0.29, "mean_absolute_difference_as_percent_of_the_mean_size": 8.2, "mean_absolute_difference_in_changes_between_members_as_percent_of_their_mean_size": 40.0}}}]}